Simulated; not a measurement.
{"formula": "Ti6PdSb2", "space_group": "P-62m", "property": "plasma frequency and Fermi velocity", "method": {"name": "r²SCAN", "program": "The DFT code and BoltzTraP2 26.3.1", "known_error": "In our tests on 28 metals, its plasma frequencies missed the measured ones by 13% in the median and were mostly too high, most of all in the magnets Fe and FeSn, at 1.7 and 2.6 times the measured."}, "notes": ["BoltzTraP2 interpolated the bands from 120 irreducible k-points. The sums over the Fermi surface are at 300 K, without spin–orbit coupling. The plasma frequency is Drude's, unscreened. All electrons are taken to have one mean free path λ, which isn't calculated. Correlations that make electrons heavier are left out."], "structure": {"cell": {"a": 7.352, "c": 3.466}, "sites": [["Ti", "3f", 0.4017, 0, 0], ["Ti", "3g", 0.7477, 0, 0.5], ["Pd", "1a", 0, 0, 0], ["Sb", "2d", "1/3", "2/3", 0.5]], "relaxed_in": "r²SCAN", "starting_structure": "a calculated one from the Open Quantum Materials Database"}, "values": {"plasma_frequency_eV": 2.92, "rms_fermi_velocity_1e5_m_per_s": 2.75, "resistivity_times_mean_free_path_1e-16_ohm_m2": 16.3, "lowest_plasma_frequency_eV": 1.4, "highest_plasma_frequency_eV": 4.65, "resistivity_times_mean_free_path_along_best_axis_1e-16_ohm_m2": 6.52, "resistivity_times_mean_free_path_along_worst_axis_1e-16_ohm_m2": 66.4}, "ground_state": {"method": "r²SCAN", "program": "dft", "energy_above_hull_meV_per_atom": 45, "magnetic_order": "none"}, "notes_on_the_results": {"notes": ["The plasma frequency is 1.40 eV in the ab plane and 4.65 along c, with a root mean square of 2.92. On their own k-mesh, these sums have 0.78 states per eV and atom at the Fermi level.", "The resistivity times λ is 66.4 × 10⁻¹⁶ Ω m² in the ab plane and 6.52 along c, with a harmonic mean of 16.3."]}, "run_times": {"this_property": ["r²SCAN single point with band energies, 2 runs (9 atoms, 297 k-points): 21 s (bands at 56 k-points) and 30 s (bands at 120 k-points) on 4 vCPUs (AMD EPYC).", "r²SCAN single point with band energies (9 atoms, 297 k-points, bands at 320 k-points): 23 s on 16 vCPUs (Intel Xeon).", "BoltzTraP2, band interpolation and Boltzmann transport, 2 runs (9 atoms, 11 bands): 4 s (56 irreducible k-points) and 4 s (120 irreducible k-points) on 4 vCPUs (AMD EPYC).", "Together these used 10 vCPU-minutes."]}}